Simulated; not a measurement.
{"fragment": "Cp", "formula": "C5H5", "abbreviations": {"Cp": "cyclopentadienyl, C5H5"}, "face": "Ru(10-15)", "about": "Part of a network of reactions for the thermal atomic layer deposition of Ru on itself. The slab was cut from the crystal at rev-vdW-DF2's lattice (a = 2.711, c = 4.276 Å), and is 7.2 Å thick, with its lowest 50% of atoms held. It has narrow (0001) terraces, between steps of both close-packed sorts. In rev-vdW-DF2's tests of this slab with Cl, CO and an adatom, a finer k-mesh than the energies' moved an energy of adsorption by up to 0.01 eV (0.6%), a wider cell (where the site was the same) by 0.01 eV (0.6%), and more held layers by 0.13 eV (7.0%), where the percentages are of those energies' mean size.", "method": "Plane-wave PAW DFT. rev-vdW-DF2 made the structures and vibrations, from starts that learned potentials proposed, and r²SCAN+rVV10, optB88-vdW and RPBE are single points on those structures. optB88-vdW is close kin to rev-vdW-DF2, so their agreement shows little, and RPBE has no dispersion, so it binds large fragments too weakly. A star marks what is adsorbed. Each fragment is alone in its cell on a clean face, where a film that grows is crowded and rough. Energies are electronic, with no zero-point energy unless they say so. The slab is Ru80, with its lowest 40 atoms held, in a cell of 1.35 nm² by 22.5 Å, with a dipole correction. Its k-mesh is 2×2 shifted for structures and 3×3 for energies, which are extrapolated from a Gaussian smearing of 0.2 eV. Each energy had a search for lower electronic states. rev-vdW-DF2's also tested for a magnet, and the other methods have spin only where it found one. Free molecules and solids were relaxed in rev-vdW-DF2 too, in cells and meshes of their own, and each method has one cutoff for them and the slab. Atoms count as bonded within 1.22 times the sum of their covalent radii plus 0.1 Å, and hollows of different stacking aren't told apart. Wavenumbers are with the slab held still, so by the reduced mass the stretch of a bond to one of its atoms is too low, by up to about half where that atom is much the lighter.", "search": "The learned potential PET-MAD relaxed 112 starts, which were made by docking it at random sites. It then tried 96 changes to the lowest. Another learned potential relaxed 144 more starts. DFT relaxed 5 of the proposed structures.", "known_errors": ["Against 9 binding energies of H, O and small molecules on Ru, Rh and Ir, derived from measurements, the mean absolute error was 0.33 eV (29% of the mean size) in rev-vdW-DF2, 0.49 (43%) in r²SCAN+rVV10, 0.33 (29%) in optB88-vdW and 0.29 (25%) in RPBE. In rev-vdW-DF2, all of them were too strong. RPBE's error is mostly that of NH₃ and two alkanes, which it binds too weakly or not at all. In rev-vdW-DF2, 7 differences between them of over 0.2 eV (0.61 on average) were 25% off, and 100% had the right sign. So rev-vdW-DF2 missed our pass mark (0.2 eV and 25%, with differences under 50% off and 85% right in sign). Trends between faces are barely tested. No measured case had a halogen, a precursor or a large ligand, or was on Mo or a compound.", "A random 75 early fragments were searched again, about three times as hard and from another seed. In rev-vdW-DF2 that found a state over 0.1 eV lower (3% of a mean formation energy) in 6 of them, by at most 0.8 eV. The larger ones among them had had about 50 to 65 starts on PET-MAD, where later ones have 112."], "first_starts_that_became_something_else_on_PET-MAD": {"cyclo[CCHCHCHCH]* + H*": 7}, "formation_energy_eV": {"reaction": "5 CH4(g) → (Cp)* + 7.5 H2(g)", "rev-vdW-DF2": 3.3, "r²SCAN+rVV10": 3.78, "optB88-vdW": 3.41, "RPBE": 5.15, "range": "1.85 eV, 47% of their mean size (0.48 eV without RPBE)", "signs": "agree"}, "in_rev-vdW-DF2": {"bonded": "C to 1 Ru (×4); C to 2 Ru", "bonds_to_the_slab_Å": {"C1–Ru(s)": [2.32], "C3–Ru(s)": [2.31], "C5–Ru(s)": [2.15], "C7–Ru(s)": [2.44, 2.48], "C9–Ru(s)": [2.14]}, "own_bonds_Å": {"C1–C3": 1.43, "C3–C5": 1.48, "C5–C7": 1.45, "C1–C9": 1.47, "C7–C9": 1.46}, "bader_charge_e": -0.35, "bader_charges_e": {"C1": -0.12, "C3": -0.12, "C5": -0.13, "C7": -0.15, "C9": -0.13}, "work_function_eV": {"clean": 4.87, "with_it": 4.39}, "d_band_centre_of_the_bonded_atoms_when_clean_eV": -1.42, "largest_move_of_a_slab_atom_Å": 0.09, "wavenumbers_cm-1": "85 99 119 262 286 367 578 588 729 733 756 761 766 861 870 920 938 983 1016 1031 1220 1265 1275 1336 1349 3062 3066 3086 3097 3111", "poses_and_their_eV_above_it_on_the_structures_mesh": [["C to 1 Ru (×4); C to 2 Ru", 0.0], ["C to 1 Ru (×4)", 0.16], ["C to 1 Ru (×5)", 0.16], ["C to 1 Ru (×5)", 0.21]], "structure_Å": "C1 0.00 0.00 1.52; H2 0.95 -0.53 1.62; C3 -0.12 1.42 1.51; H4 0.73 2.10 1.61; C5 -1.50 1.78 1.88; H6 -1.73 2.69 2.45; C7 -2.22 0.53 2.05; H8 -3.18 0.45 2.56; C9 -1.30 -0.58 1.89; H10 -1.38 -1.50 2.47; Ru(s) -0.24 0.71 -0.68; Ru(s) -2.57 1.84 0.01; Ru(s) -2.28 -0.88 0.01"}, "run_times": ["a search for a fragment's poses with the learned potential PET-MAD (90 atoms): 743 s on 16 vCPUs (AMD EPYC).", "relaxations with a learned potential, and not DFT (90 atoms): 21 s on one shared H100.", "rev-vdW-DF2 relaxation of a slab, 6 runs (80 to 90 atoms): 45 to 811 s each on 16 vCPUs (AMD EPYC, Intel Xeon).", "rev-vdW-DF2 single point on a slab, with a search for lower electronic states, 3 runs (80 to 90 atoms): 29 to 561 s each on 16 vCPUs (AMD EPYC).", "r²SCAN+rVV10 single point on a slab, with a search for lower electronic states, 2 runs (80 to 90 atoms): 156 to 303 s each on 16 vCPUs (AMD EPYC).", "optB88-vdW single point on a slab, with a search for lower electronic states, 2 runs (80 to 90 atoms): 54 to 66 s each on 16 vCPUs (AMD EPYC).", "RPBE single point on a slab, with a search for lower electronic states, 2 runs (80 to 90 atoms): 37 to 77 s each on 16 vCPUs (AMD EPYC, Intel Xeon).", "rev-vdW-DF2 force constants of an adsorbate by finite differences in the DFT code, 2 runs (90 atoms): 1,190 to 1,496 s each on 16 vCPUs (Intel Xeon)."]}